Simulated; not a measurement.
{"formula": "Zr4Ni", "space_group": "C2/m", "property": "plasma frequency and Fermi velocity", "method": {"name": "r²SCAN", "program": "The DFT code and BoltzTraP2 26.3.1", "known_error": "In our tests on 28 metals, its plasma frequencies missed the measured ones by 13% in the median and were mostly too high, most of all in the magnets Fe and FeSn, at 1.7 and 2.6 times the measured."}, "notes": ["BoltzTraP2 interpolated the bands from 2242 irreducible k-points. The sums over the Fermi surface are at 300 K, without spin–orbit coupling. The plasma frequency is Drude's, unscreened. All electrons are taken to have one mean free path λ, which isn't calculated. Correlations that make electrons heavier are left out.", "These are the figures of the magnetic order that is given, and can change much with that order."], "caution": "The crystal's structure or ground state is in some doubt; see the notes after the results.", "values": {"plasma_frequency_eV": 3.11, "rms_fermi_velocity_1e5_m_per_s": 2.75, "resistivity_times_mean_free_path_1e-16_ohm_m2": 15.0, "lowest_plasma_frequency_eV": 2.57, "highest_plasma_frequency_eV": 3.39, "resistivity_times_mean_free_path_along_best_axis_1e-16_ohm_m2": 12.1, "resistivity_times_mean_free_path_along_worst_axis_1e-16_ohm_m2": 21.0}, "structure": {"cell": {"a": 10.928, "b": 3.245, "c": 7.683, "beta": 131.46}, "sites": [["Zr", "4i", 0.2389, 0, 0.818], ["Zr", "4i", 0.4232, 0, 0.6349], ["Ni", "2a", 0, 0, 0]], "relaxed_in": "r²SCAN", "starting_structure": "a calculated one from the Alexandria database"}, "ground_state": {"method": "r²SCAN", "program": "dft", "energy_above_hull_meV_per_atom": 93, "magnetic_order": "antiferromagnetic"}, "notes_on_the_results": {"notes": ["The plasma frequency is 3.39 eV along b, 3.32 at 4° from a and 2.57 at 4° from the normal to the ab plane, with a root mean square of 3.11. On their own k-mesh, these sums have 1.00 states per eV and atom at the Fermi level.", "The resistivity times λ is 12.1 × 10⁻¹⁶ Ω m² along b, 14.4 along a and 21.0 normal to the ab plane, with a harmonic mean of 15.0.", "The remaining notes are on the crystal's structure and ground state.", "The crystal's relaxation began in space group I4/m with 5 atoms in the primitive cell, and didn't keep that symmetry.", "Another structure of this formula, one built by analogy with a form of Zr₄Pd, in space group I4/mmm, lies 29 meV per atom below the crystal.", "DFT often gives a metal weak moments that the real one lacks, so this one's may not be real.", "Against the structure on which the magnetic orders were first compared, the lowest one's relaxation strains the crystal by up to 4.5% and shifts atoms by up to 0.12 Å."]}, "run_times": {"this_property": ["r²SCAN single point with band energies, 11 runs (10 atoms, 768 k-points, spin-polarised): from 60 s (bands at 561 k-points) to 2.9 min (bands at 383 k-points) on 16 vCPUs, summing to 20 min.", "BoltzTraP2, band interpolation and Boltzmann transport, 4 runs (10 atoms, 22 bands): from 7 s (112 irreducible k-points) to 24 s (2,242 irreducible k-points) on 4 vCPUs (AMD EPYC), summing to 52 s.", "Together these used 5.4 vCPU-hours."]}}